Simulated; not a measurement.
{"property": "capture of carriers at a defect's level", "host": "α-Al₂O₃", "formula": "Al2O3", "space_group": "R-3c", "defect": "C on a site of Al next to La on a site of Al", "symbol": "C_Al–La_Al", "level": "(-2/-3)", "method": "Every value is calculated by DFT, and not measured, in our plane-wave PAW DFT code. Each is under its method's name: the screened hybrid HSE06; DD-r²SCAN, which is r²SCAN with a share of 1/ε∞ = 0.322 of unscreened exact exchange; the middle-range hybrid HISS; or plain r²SCAN, whose gap is too narrow. The cell has 190 sites, on r²SCAN's lattice, with one mean-value k-point and smooth cutoffs centred on 510 eV (HSE06 and HISS) and 540 eV (DD-r²SCAN and r²SCAN). Each charge's start came from a search of many sites, shapes and spins in r²SCAN and HSE06, on an earlier build. HSE06 relaxed those starts. To find two states that a downhill path joins, one charge's structure is then given the other charge and relaxed. Each method relaxed both states at those spins, and followed each along the line through the minima, with closed shells kept unpolarised. Lower electronic states were searched for at both minima's structures, and not at the other points. The points take a looser SCF tolerance than the default, which moved a test's energy by under 0.2 meV. Where the carrier leaves its orbital on the defect, the difference of the two curves is extended as a straight line. Levels have Kumagai and Oba's correction (Phys. Rev. B 89, 195205), and count from that method's own band edges. The ions beyond the cell are added, as a second vibration that a point charge displaces, to the relaxation energies, Huang–Rhys factors, light, barriers and cross-sections. Cross-sections follow Alkauskas, Yan and Van de Walle (Phys. Rev. B 90, 075202), on each method's anharmonic curves. All take HSE06's electron–phonon coupling with the bands within 26 meV of the edge, uncorrected for the cell's charge, and a point charge's Sommerfeld factor at HSE06's harmonic mean mass. That analysis is by our own code. There is no spin–orbit coupling, dispersion term, vibrational entropy or narrowing of the gap by vibrations.", "lab_check": {"result": "This kind missed most of the marks that were set before it was compared with measurements. Only its levels passed. The figures are HSE06's, mostly for Si, Ge and GaN, and no gate oxide or silicon nitride was checked.", "levels": "Passed in HSE06 and DD-r²SCAN, and missed in the other two. 55 of 57 were found, and missed by 0.13 eV on average (10% of the gap), and by up to 0.67. DD-r²SCAN's missed by 0.13, HISS's by 0.18 and r²SCAN's by 0.28. Differences within a host missed by 0.14 eV, which is 90% of their mean size, though those over 0.2 eV had the right sign in 93% of pairs. The only three in oxides (Ga₂O₃ and ZnO) were all about 0.4 eV too shallow (34 to 71% of their depth). HSE06's gaps of GaN and AlN are 8% too narrow, and the other hybrids' 5 to 16% too wide. Oxides' gaps may be further off.", "relaxation_energies": "Missed. 20 were too large by 0.17 eV on average (53% of the measured mean), as an offset and not a factor, and the other hybrids' were larger still. In GaN about 0.07 eV of that comes from how the measured ones are defined. Changes within a host were good to 28%, and those over 0.1 eV had the right sign in 96% of pairs. Ten phonon energies were 37% too low, largely as they leave out the ions beyond the cell.", "light": "Missed. All 16 energies were too low, by 0.45 eV on average (17%; DD-r²SCAN's missed by 12% and HISS's by 11%) and by up to 1.3 in ZnO, though changes over 0.2 eV within a host all had the right sign. Ten widths in GaN were within 11% on average, but their order was unreliable.", "cross_sections": "Missed badly. 30 of 44 got a value. The 16 that release under three times their relaxation energy were off by a median factor of 10, and by up to 10⁵. The other 14 were off by a median factor of about 6,000, and by up to 10¹⁰ or more, nearly all too low, as were all 7 at attractive centres.", "barriers": "Missed. The cross-sections' own had a value for only 11, which missed by 0.02 eV on average, or as much as their size. Of the 16 classical barriers on the curves, 8 were under 0.1 eV, and the rest were 0.12 to 2.3 eV. So a high barrier or a small cross-section here doesn't show that the real capture is slow."}, "known_error": "A random sample, of 69 levels of 25 defects, was repeated in HSE06 in a cell about twice as large, at one k-point. In gaps over 2 eV the levels moved by 0.3% of the gap on average, the relaxation energies by 1.5% of their mean and the barriers by 5% of theirs. In narrower gaps those were 1.3%, 7% and 27%, the last mostly in a few cases. Cross-sections typically moved under twofold, but at worst by over 10⁵ (in Ge). By the later, fuller set of those repeats, about one in nine distances between the minima, and one in seven Huang–Rhys factors, moved by 10% or more. Searching 26 crossings in all coordinates changed their barriers by about 20% of their mean, and lowered 5 by over 0.1 eV. In a small cell, VASP's HSE06 repeated 172 sums of the two relaxation energies to 0.3% of their mean in the wider gaps, and to 0.5% in the narrower. In one more it ended in another electronic state, and was 55% higher. A barrier that rests on an extended curve is rough. Searching 61 defects again, with three times the random moves, found a lower state at 7 of their 183 stable charges (4%).", "definitions": "Q is the mass-weighted distance along the straight line from the higher charge's minimum (x = 0) to the lower's (x = 1). A charge's relaxation energy is its energy at the other's structure above its own minimum. Its phonon energy is from the cell's curvature along Q about that minimum, and its Huang–Rhys factor counts the phonons in its relaxation. A barrier on the curves is the least classical energy at which the two states meet, with the carrier at its band's edge. Tunnelling or a crossing off the line can make a real activation energy far lower, and a repulsive centre's field adds to it. Marcus's is (released − λ)²/4λ, for the mean relaxation energy λ, where the two are within twofold. A capture is inverted if it releases more than the final charge's relaxation energy. Light's energies are vertical ones, between the level and that band's edge. They're given where they lie in the gap and both charges keep the carrier on the defect, and don't show that it glows. A width is at half height, for a Gaussian. It takes one vibration along the line for all those in the cell, and so is narrower than they would give wherever soft and stiff ones both take part. A cross-section is for direct capture by many phonons alone, into one final structure, and is the coefficient over √(3kT/m), with the density-of-states mass. It leaves out capture through excited or hydrogen-like states, other vibrations, Auger capture and light, so a real one can be far larger. The carrier is taken to be in its band, though many oxides trap holes by themselves. A host's atom between the sites, with an empty site beside it, has sometimes just swung aside by about 1 Å, with its bonds whole. A small v is a vacancy.", "notes_with_values_in_HSE06_unless_they_name_another_method": ["Some of these results are doubtful; see the notes after them."], "band_gap_eV": {"HSE06": 8.11, "DD-r²SCAN": 10.15, "HISS": 9.45, "r²SCAN": 7.15}, "level_above_valence_band_eV": {"HSE06": 5.59, "DD-r²SCAN": 6.73, "HISS": 6.22, "r²SCAN": 4.89}, "distance_between_the_minima_u½Å": {"HSE06": 1.76, "DD-r²SCAN": 1.95, "HISS": 1.92, "r²SCAN": 1.72}, "longest_move_of_an_atom_Å": {"HSE06": 0.3, "DD-r²SCAN": 0.34, "HISS": 0.33, "r²SCAN": 0.29}, "part_of_each_relaxation_energy_from_ions_beyond_the_cell_eV": 0.39, "states": [{"charge": -2, "net_spin_μB": 1, "structure_in_HSE06": "One La lies 0.66 Å from a 6-fold site of Al, with 10 O at 2.05 to 2.88 Å. One C lies 0.38 Å from a 4-fold site of O, with 1 O at 1.18 Å and 2 Al at 2.01 to 2.10 Å. A 6-fold site of Al is empty, 2.81 Å from the La and 1.82 Å from the C. Those two atoms are 3.30 Å apart. Of the host's other atoms, these have drawn apart: Al–O from 1.97 to 2.75 Å and Al–O from 1.86 to 2.57 Å.", "relaxation_energy_eV": {"HSE06": 1.51, "DD-r²SCAN": 1.64, "HISS": 1.66, "r²SCAN": 1.43}, "phonon_energy_meV": {"HSE06": 53, "DD-r²SCAN": 49, "HISS": 51, "r²SCAN": 53}, "Huang_Rhys_factor": {"HSE06": 25.0, "DD-r²SCAN": 29.0, "HISS": 29.0, "r²SCAN": 23.0}}, {"charge": -3, "net_spin_μB": 0, "structure_in_HSE06": "One La lies 0.64 Å from a 6-fold site of Al, with 10 O at 2.07 to 2.92 Å. One C lies 0.36 Å from a 4-fold site of O, with 1 O at 1.26 Å and 2 Al at 1.93 to 1.97 Å. A 6-fold site of Al is empty, 2.81 Å from the La and 1.91 Å from the C. Those two atoms are 3.29 Å apart. Of the host's other atoms, these have drawn apart: Al–O from 1.97 to 2.65 Å and Al–O from 1.86 to 2.52 Å.", "relaxation_energy_eV": {"HSE06": 1.52, "DD-r²SCAN": 1.62, "HISS": 1.63, "r²SCAN": 1.46}, "phonon_energy_meV": {"HSE06": 58, "DD-r²SCAN": 56, "HISS": 57, "r²SCAN": 58}, "Huang_Rhys_factor": {"HSE06": 23.0, "DD-r²SCAN": 25.0, "HISS": 25.0, "r²SCAN": 22.0}}], "electron_capture": {"reaction": "C_Al–La_Al(-2) + e⁻ → C_Al–La_Al(-3)", "centre": "repulsive", "energy_released_eV": {"HSE06": 2.52, "DD-r²SCAN": 3.42, "HISS": 3.22, "r²SCAN": 2.26}, "Marcus's_barrier_eV": {"HSE06": 0.17, "DD-r²SCAN": 0.49, "HISS": 0.38, "r²SCAN": 0.12}, "emitted_light_eV": {"HSE06": 1.0, "DD-r²SCAN": 1.81, "HISS": 1.6, "r²SCAN": 0.8}, "its_width_at_0_K_eV": {"HSE06": 0.74, "DD-r²SCAN": 0.74, "HISS": 0.75}, "absorbed_light_that_frees_the_carrier_eV": {"HSE06": 4.03, "DD-r²SCAN": 5.07, "HISS": 4.88, "r²SCAN": 3.69}, "direct_multiphonon_cross_section_at_300_K_cm²": {"HSE06": 2.9e-21, "DD-r²SCAN": 3.1e-24, "HISS": 2.8e-23, "r²SCAN": 8.9e-21}, "its_range_among_the_hybrids_in_decades": 3.0, "in_HSE06": {"coupling_eV_per_u½Å": 0.011, "coupling_taken_at": "C_Al–La_Al(-3)", "Sommerfeld_factor_at_300_K": 0.00023, "coefficient_at_300_K_cm³_per_s": 5.4e-14, "cross_section_cm²": {"150 K": 1.5e-22, "450 K": 1.6e-20}, "its_activation_energy_near_300_K_eV": 0.11}}, "hole_capture": {"reaction": "C_Al–La_Al(-3) + h⁺ → C_Al–La_Al(-2)", "centre": "attractive", "energy_released_eV": {"HSE06": 5.59, "DD-r²SCAN": 6.73, "HISS": 6.22, "r²SCAN": 4.89}, "barrier_rests_on_an_extended_curve_in": "HSE06, DD-r²SCAN, HISS and r²SCAN", "barrier_on_the_curves_eV": {"HSE06": "over 2.5", "DD-r²SCAN": "over 2.5", "HISS": "over 2.5", "r²SCAN": "over 2.5"}, "Marcus's_barrier_eV": {"HSE06": "over 2.5", "DD-r²SCAN": "over 2.5", "HISS": "over 2.5", "r²SCAN": 2.05}, "emitted_light_eV": {"HSE06": 4.08, "DD-r²SCAN": 5.08, "HISS": 4.57, "r²SCAN": 3.46}, "its_width_at_0_K_eV": {"HSE06": 0.76, "DD-r²SCAN": 0.78, "HISS": 0.79, "r²SCAN": 0.73}, "absorbed_light_that_frees_the_carrier_eV": {"HSE06": 7.11, "DD-r²SCAN": 8.34, "HISS": 7.85, "r²SCAN": 6.35}, "doubts_on_the_cross_section": "In HSE06 the capture releases over three times its relaxation energy, where one vibration gives far too little, and other routes usually take over. An attractive centre often captures much faster through its hydrogen-like states.", "direct_multiphonon_cross_section_at_300_K_cm²": {"HSE06": "under 1e-24", "DD-r²SCAN": "under 1e-24", "HISS": "under 1e-24", "r²SCAN": "under 1e-24"}, "in_HSE06": {"coupling_eV_per_u½Å": 0.0068, "coupling_taken_at": "C_Al–La_Al(-2)", "Sommerfeld_factor_at_300_K": 46.0}}, "agreement_between_methods": {"the_level_lies": {"in the gap's upper half": "HSE06, DD-r²SCAN, HISS and r²SCAN"}, "the_lower_barrier_on_the_curves_is": {"the electron's": "HSE06, DD-r²SCAN, HISS and r²SCAN"}, "the_electron's_capture_is": {"inverted": "HSE06, DD-r²SCAN, HISS and r²SCAN"}, "the_hole's_capture_is": {"inverted": "HSE06, DD-r²SCAN, HISS and r²SCAN"}, "range_of_λ_among_the_hybrids_as_percent_of_its_mean": 8}, "atoms_in_HSE06": {"orbital_that_takes_the_carrier": "By Löwdin's projections at x = 0.5 and one k-point, which can make like atoms differ, it has 41% on C1 (mostly p), 30% on O1 (mostly p), 7% on Al2 (mostly p) and 6% on Al1 (mostly p), and 0% on the half of the atoms that is furthest from the defect.", "bonds_and_near_distances_that_change_most_Å_from_-2_to_-3": ["O1–Al3 2.475 → 2.122", "Al3–C1 2.461 → 2.323", "Al2–C1 2.099 → 1.973", "O1–La1 2.526 → 2.408", "O1–C1 1.177 → 1.264", "Al1–O10 2.010 → 2.087"], "columns": "atom | place at x = 0, in Å from the defect's middle | move to x = 1, in Å | moments at x = 0 and 1, in μB | Bader charges likewise", "nearest_atoms": ["La1 | -1.24 1.42 0.50 | 0.00 -0.02 0.03 | 0.02 0.00 | 2.10 2.09", "C1 | 0.25 -1.49 0.03 | -0.09 -0.05 0.02 | 0.36 0.00 | 0.25 -0.33", "O1 | 0.45 -0.46 0.56 | -0.22 -0.04 0.19 | 0.32 0.00 | -1.17 -1.30", "O2 | 0.77 1.79 0.33 | 0.01 -0.03 0.00 | 0.00 0.00 | -1.54 -1.54", "Al1 | 1.12 -2.86 1.21 | 0.00 0.04 -0.07 | 0.08 0.00 | 2.55 2.54", "O3 | 1.71 -1.28 -1.92 | 0.00 0.00 -0.01 | 0.00 0.00 | -1.68 -1.69", "O4 | 2.87 -0.08 0.35 | -0.02 -0.01 0.00 | 0.00 0.00 | -1.69 -1.70", "Al2 | -1.46 -1.37 -1.18 | 0.08 0.02 0.02 | 0.08 0.00 | 2.56 2.54", "O5 | -0.63 0.09 -1.91 | 0.01 0.04 -0.02 | 0.01 0.00 | -1.69 -1.70", "O6 | 1.79 1.44 -2.02 | 0.01 0.01 -0.01 | 0.00 0.00 | -1.71 -1.71", "O7 | -2.29 -0.48 0.26 | -0.04 0.01 0.01 | 0.01 0.00 | -1.65 -1.64", "O8 | -2.50 3.19 0.28 | -0.01 0.01 -0.01 | 0.00 0.00 | -1.65 -1.66", "Al3 | -1.51 -1.39 1.75 | 0.06 0.03 -0.03 | 0.01 0.00 | 2.58 2.58", "O9 | -0.70 0.05 2.58 | -0.06 0.03 0.10 | 0.00 0.00 | -1.67 -1.67", "O10 | -0.44 -2.70 2.46 | -0.01 0.00 0.04 | 0.01 0.00 | -1.72 -1.73"]}, "curves_in_HSE06": {"columns": "x | Q in u½Å | the cell's energy in eV above its own minimum, of C_Al–La_Al(-2) | of C_Al–La_Al(-3). Brackets mark a point that the curve leaves out, as one charge's electrons are changing their state there or before it, and a dash one that wasn't obtained.", "points": ["-1.68 | -2.96 | 2.594 | (6.518)", "-1.21 | -2.13 | 1.386 | 4.770", "-0.77 | -1.36 | 0.587 | 3.237", "-0.36 | -0.64 | 0.132 | 1.998", "0.00 | 0.00 | 0.000 | 1.123", "0.25 | 0.44 | 0.067 | 0.648", "0.50 | 0.88 | 0.271 | 0.296", "0.75 | 1.32 | 0.620 | 0.076", "1.00 | 1.76 | 1.117 | 0.000", "1.34 | 2.37 | 2.046 | 0.152", "1.68 | 2.96 | 3.236 | 0.617", "2.00 | 3.53 | 4.670 | 1.425", "2.32 | 4.09 | (6.274) | 2.641"]}, "host_crystal": {"primitive_cell_Å": ["-4.7596 0.0000 0.0000", "2.3798 -4.1219 0.0000", "-2.3798 1.3740 4.3321"], "supercell_matrix": [[-2, -3, -1], [0, 2, -1], [3, 0, -1]], "nearest_image_Å": 12.7, "means_over_directions_in_r²SCAN": {"optical_permittivity": 3.1, "static_permittivity": 10.1, "mean_longitudinal_optical_phonon_meV": 108}, "masses_of_one_band_and_valley_in_HSE06": {"electron": {"density_of_states": 0.38, "harmonic_mean": 0.38}, "hole": {"density_of_states": 2.1, "harmonic_mean": 0.9}}}, "notes_on_the_results": {"notes_with_values_in_HSE06_unless_they_name_another_method": ["This C_Al–La_Al(-2) lies 0.71 eV above the lowest that was found at that charge, and so is metastable. The level between the two charges' lowest states is at 6.30 eV from the valence band's edge."]}, "run_times": ["HSE06 relaxation and search for lower electronic states in our DFT code, 4 runs (190 atoms): 22 to 32 s each on one H100.", "HSE06 in our DFT code: both charges' relaxations, the points of both curves, and the searches for lower electronic states (190 atoms): 161 s on one H100.", "HSE06 relaxation of the perfect supercell, and band edges in the primitive cell, in our DFT code (190 atoms): 22 s on one H200.", "HSE06 electron–phonon couplings with the band edges in our DFT code (190 atoms): 106 s on one H100.", "DD-r²SCAN in our DFT code: both charges' relaxations, the points of both curves, and the searches for lower electronic states (190 atoms): 257 s on one H100.", "DD-r²SCAN relaxation of the perfect supercell, and band edges in the primitive cell, in our DFT code (190 atoms): 14 s on one H200.", "HISS in our DFT code: both charges' relaxations, the points of both curves, and the searches for lower electronic states (190 atoms): 366 s on one H100.", "HISS relaxation of the perfect supercell, and band edges in the primitive cell, in our DFT code (190 atoms): 28 s on one H200.", "r²SCAN in our DFT code: both charges' relaxations, the points of both curves, and the searches for lower electronic states (190 atoms): 855 s on 32 vCPUs (AMD EPYC 9755).", "r²SCAN relaxation of the perfect supercell, and band edges in the primitive cell, in our DFT code (190 atoms): 12 s on 32 vCPUs (AMD EPYC)."]}